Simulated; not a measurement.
{"formula": "MgH4C4O6", "space_group": "C2/c", "property": "infrared spectrum", "method": {"name": "r²SCAN, from the harmonic vibrations at Γ and the Born charges", "program": "dft", "known_error": "In our tests of r²SCAN on 200 measured infrared and Raman lines of 41 crystals, half of the frequencies were within 1.6% and nine in ten within 7%, soft ones worst, but no intensity was compared with a measurement."}, "notes": ["By symmetry, the optical modes are 22Ag + 23Bg, seen in Raman spectra alone; and 21Au + 21Bu, seen in infrared spectra alone.", "Only a few kinds of bond are examined in naming a mode's motion, so it may also stretch others.", "The lines are at their harmonic, transverse frequencies. Stability away from Γ wasn't calculated. Intensities are areas, averaged over directions and for a mole of the formula as it's written. A relative one has the largest as 100, and is null where symmetry forbids the line. Brackets give the direction of the field that is absorbed. Only the main shares of the kinetic energy are given.", "Harmonic stretches of bonds to H lie several per cent above the real ones.", "The remaining notes are on the crystal's structure and ground state.", "The gap in r²SCAN is typically 20 to 30% too narrow, by our tests."], "values": {"infrared_active_lines": 42, "strongest_line_cm-1": 3220, "its_intensity_km_per_mol": 3993, "total_intensity_km_per_mol": 9516, "highest_polar_longitudinal_frequency_cm-1": 3311, "lines": [{"frequency_cm-1": 85, "symmetry": "Ag", "relative_intensity": null, "raman_active": true, "kinetic_energy": "O 68%, C 17%", "motion": "turns C₄H₄O₆ groups"}, {"frequency_cm-1": 102, "symmetry": "Bg", "relative_intensity": null, "raman_active": true, "kinetic_energy": "O 75%", "motion": "turns C₄H₄O₆ groups"}, {"frequency_cm-1": 122, "symmetry": "Au (∥ b)", "relative_intensity": 0, "raman_active": false, "kinetic_energy": "O 68%, C 27%", "motion": "shifts C₄H₄O₆ groups"}, {"frequency_cm-1": 128, "symmetry": "Bu (⊥ b)", "relative_intensity": 0, "raman_active": false, "kinetic_energy": "O 88%", "motion": "bends C₄H₄O₆ groups"}, {"frequency_cm-1": 134, "symmetry": "Bg", "relative_intensity": null, "raman_active": true, "kinetic_energy": "O 82%", "motion": "bends C₄H₄O₆ groups"}, {"frequency_cm-1": 147, "symmetry": "Bu (⊥ b)", "relative_intensity": 0, "raman_active": false, "kinetic_energy": "O 64%, C 27%", "motion": "shifts C₄H₄O₆ groups"}, {"frequency_cm-1": 147, "symmetry": "Bg", "relative_intensity": null, "raman_active": true, "kinetic_energy": "O 81%", "motion": "turns C₄H₄O₆ groups"}, {"frequency_cm-1": 169, "symmetry": "Ag", "relative_intensity": null, "raman_active": true, "kinetic_energy": "O 85%", "motion": "turns C₄H₄O₆ groups"}, {"frequency_cm-1": 172, "symmetry": "Au (∥ b)", "relative_intensity": 0, "raman_active": false, "kinetic_energy": "O 57%, C 37%"}, {"frequency_cm-1": 174, "symmetry": "Bu (⊥ b)", "relative_intensity": 1, "raman_active": false, "kinetic_energy": "O 85%", "motion": "bends C₄H₄O₆ groups"}, {"frequency_cm-1": 186, "symmetry": "Ag", "relative_intensity": null, "raman_active": true, "kinetic_energy": "O 74%, C 18%", "motion": "turns C₄H₄O₆ groups"}, {"frequency_cm-1": 186, "symmetry": "Au (∥ b)", "relative_intensity": 0, "raman_active": false, "kinetic_energy": "O 80%", "motion": "bends C₄H₄O₆ groups"}, {"frequency_cm-1": 197, "symmetry": "Bg", "relative_intensity": null, "raman_active": true, "kinetic_energy": "O 69%, Mg 21%", "motion": "turns C₄H₄O₆ groups"}, {"frequency_cm-1": 228, "symmetry": "Bg", "relative_intensity": null, "raman_active": true, "kinetic_energy": "O 69%, Mg 18%", "motion": "bends C₄H₄O₆ groups"}, {"frequency_cm-1": 229, "symmetry": "Bu (⊥ b)", "relative_intensity": 1, "raman_active": false, "kinetic_energy": "O 65%, C 19%", "motion": "bends C₄H₄O₆ groups"}, {"frequency_cm-1": 231, "symmetry": "Ag", "relative_intensity": null, "raman_active": true, "kinetic_energy": "O 85%", "motion": "bends C₄H₄O₆ groups"}, {"frequency_cm-1": 242, "symmetry": "Au (∥ b)", "relative_intensity": 0, "raman_active": false, "kinetic_energy": "O 90%", "motion": "bends C₄H₄O₆ groups"}, {"frequency_cm-1": 245, "symmetry": "Ag", "relative_intensity": null, "raman_active": true, "kinetic_energy": "O 89%", "motion": "bends C₄H₄O₆ groups"}, {"frequency_cm-1": 300, "symmetry": "Bg", "relative_intensity": null, "raman_active": true, "kinetic_energy": "Mg 59%, O 39%"}, {"frequency_cm-1": 304, "symmetry": "Au (∥ b)", "relative_intensity": 0, "raman_active": false, "kinetic_energy": "O 72%, C 20%", "motion": "bends C₄H₄O₆ groups"}, {"frequency_cm-1": 317, "symmetry": "Bu (⊥ b)", "relative_intensity": 0, "raman_active": false, "kinetic_energy": "O 46%, Mg 28%, C 21%", "motion": "bends C₄H₄O₆ groups"}, {"frequency_cm-1": 338, "symmetry": "Ag", "relative_intensity": null, "raman_active": true, "kinetic_energy": "Mg 51%, O 44%", "motion": "stretches Mg–O"}, {"frequency_cm-1": 342, "symmetry": "Au (∥ b)", "relative_intensity": 4, "raman_active": false, "kinetic_energy": "O 45%, C 25%, Mg 21%", "motion": "bends C₄H₄O₆ groups"}, {"frequency_cm-1": 350, "symmetry": "Bu (⊥ b)", "relative_intensity": 4, "raman_active": false, "kinetic_energy": "Mg 57%, O 28%"}, {"frequency_cm-1": 370, "symmetry": "Bu (⊥ b)", "relative_intensity": 6, "raman_active": false, "kinetic_energy": "Mg 41%, O 28%, C 25%", "motion": "stretches Mg–O"}, {"frequency_cm-1": 371, "symmetry": "Au (∥ b)", "relative_intensity": 4, "raman_active": false, "kinetic_energy": "Mg 48%, O 31%, C 17%", "motion": "stretches Mg–O"}, {"frequency_cm-1": 379, "symmetry": "Bg", "relative_intensity": null, "raman_active": true, "kinetic_energy": "O 57%, C 23%, Mg 17%", "motion": "bends C₄H₄O₆ groups"}, {"frequency_cm-1": 415, "symmetry": "Au (∥ b)", "relative_intensity": 0, "raman_active": false, "kinetic_energy": "O 86%", "motion": "bends C₄H₄O₆ groups"}, {"frequency_cm-1": 423, "symmetry": "Bg", "relative_intensity": null, "raman_active": true, "kinetic_energy": "O 58%, Mg 25%, C 15%", "motion": "bends C₄H₄O₆ groups"}, {"frequency_cm-1": 451, "symmetry": "Ag", "relative_intensity": null, "raman_active": true, "kinetic_energy": "O 63%, Mg 20%, C 15%", "motion": "bends C₄H₄O₆ groups"}, {"frequency_cm-1": 472, "symmetry": "Bu (⊥ b)", "relative_intensity": 1, "raman_active": false, "kinetic_energy": "O 70%, Mg 18%", "motion": "bends C₄H₄O₆ groups"}, {"frequency_cm-1": 472, "symmetry": "Ag", "relative_intensity": null, "raman_active": true, "kinetic_energy": "O 85%", "motion": "bends C₄H₄O₆ groups"}, {"frequency_cm-1": 479, "symmetry": "Bg", "relative_intensity": null, "raman_active": true, "kinetic_energy": "O 63%, Mg 29%", "motion": "bends C₄H₄O₆ groups"}, {"frequency_cm-1": 559, "symmetry": "Au (∥ b)", "relative_intensity": 2, "raman_active": false, "kinetic_energy": "O 71%, C 16%", "motion": "bends C₄H₄O₆ groups"}, {"frequency_cm-1": 562, "symmetry": "Bu (⊥ b)", "relative_intensity": 2, "raman_active": false, "kinetic_energy": "O 75%, C 18%", "motion": "bends C₄H₄O₆ groups"}, {"frequency_cm-1": 581, "symmetry": "Bg", "relative_intensity": null, "raman_active": true, "kinetic_energy": "O 64%, C 23%", "motion": "bends C₄H₄O₆ groups"}, {"frequency_cm-1": 584, "symmetry": "Ag", "relative_intensity": null, "raman_active": true, "kinetic_energy": "O 69%, C 23%", "motion": "bends C₄H₄O₆ groups"}, {"frequency_cm-1": 678, "symmetry": "Bu (⊥ b)", "relative_intensity": 2, "raman_active": false, "kinetic_energy": "O 39%, C 36%, H 24%", "motion": "bends C₄H₄O₆ groups"}, {"frequency_cm-1": 710, "symmetry": "Ag", "relative_intensity": null, "raman_active": true, "kinetic_energy": "C 44%, O 37%, H 19%", "motion": "bends C₄H₄O₆ groups"}, {"frequency_cm-1": 710, "symmetry": "Au (∥ b)", "relative_intensity": 0, "raman_active": false, "kinetic_energy": "C 51%, O 42%", "motion": "bends C₄H₄O₆ groups"}, {"frequency_cm-1": 728, "symmetry": "Bg", "relative_intensity": null, "raman_active": true, "kinetic_energy": "C 57%, O 33%", "motion": "bends C₄H₄O₆ groups"}, {"frequency_cm-1": 761, "symmetry": "Au (∥ b)", "relative_intensity": 2, "raman_active": false, "kinetic_energy": "H 72%, C 16%", "motion": "bends C₄H₄O₆ groups"}, {"frequency_cm-1": 765, "symmetry": "Bu (⊥ b)", "relative_intensity": 0, "raman_active": false, "kinetic_energy": "C 51%, H 40%", "motion": "bends C₄H₄O₆ groups"}, {"frequency_cm-1": 784, "symmetry": "Ag", "relative_intensity": null, "raman_active": true, "kinetic_energy": "C 48%, O 36%, H 17%", "motion": "bends C₄H₄O₆ groups"}, {"frequency_cm-1": 797, "symmetry": "Bg", "relative_intensity": null, "raman_active": true, "kinetic_energy": "O 51%, C 30%, H 19%", "motion": "bends C₄H₄O₆ groups"}, {"frequency_cm-1": 808, "symmetry": "Au (∥ b)", "relative_intensity": 0, "raman_active": false, "kinetic_energy": "C 57%, H 27%, O 17%", "motion": "bends C₄H₄O₆ groups"}, {"frequency_cm-1": 817, "symmetry": "Bu (⊥ b)", "relative_intensity": 4, "raman_active": false, "kinetic_energy": "H 46%, C 35%, O 18%", "motion": "bends C₄H₄O₆ groups"}, {"frequency_cm-1": 844, "symmetry": "Bg", "relative_intensity": null, "raman_active": true, "kinetic_energy": "H 71%, C 17%", "motion": "bends C₄H₄O₆ groups"}, {"frequency_cm-1": 866, "symmetry": "Ag", "relative_intensity": null, "raman_active": true, "kinetic_energy": "H 68%, O 18%", "motion": "bends C₄H₄O₆ groups"}, {"frequency_cm-1": 943, "symmetry": "Bu (⊥ b)", "relative_intensity": 0, "raman_active": false, "kinetic_energy": "O 47%, C 45%", "motion": "stretches C–C"}, {"frequency_cm-1": 950, "symmetry": "Au (∥ b)", "relative_intensity": 0, "raman_active": false, "kinetic_energy": "O 47%, C 42%", "motion": "stretches C–C"}, {"frequency_cm-1": 980, "symmetry": "Bg", "relative_intensity": null, "raman_active": true, "kinetic_energy": "C 55%, O 26%, H 18%"}, {"frequency_cm-1": 986, "symmetry": "Ag", "relative_intensity": null, "raman_active": true, "kinetic_energy": "C 60%, O 26%"}, {"frequency_cm-1": 1022, "symmetry": "Bg", "relative_intensity": null, "raman_active": true, "kinetic_energy": "C 82%", "motion": "stretches C–C"}, {"frequency_cm-1": 1024, "symmetry": "Ag", "relative_intensity": null, "raman_active": true, "kinetic_energy": "C 81%", "motion": "stretches C–C"}, {"frequency_cm-1": 1080, "symmetry": "Bu (⊥ b)", "relative_intensity": 5, "raman_active": false, "kinetic_energy": "C 55%, O 38%", "motion": "stretches C–O"}, {"frequency_cm-1": 1082, "symmetry": "Au (∥ b)", "relative_intensity": 3, "raman_active": false, "kinetic_energy": "C 54%, O 39%", "motion": "stretches C–O"}, {"frequency_cm-1": 1100, "symmetry": "Ag", "relative_intensity": null, "raman_active": true, "kinetic_energy": "C 54%, O 30%, H 16%", "motion": "stretches C–O"}, {"frequency_cm-1": 1108, "symmetry": "Bg", "relative_intensity": null, "raman_active": true, "kinetic_energy": "C 53%, O 30%, H 17%", "motion": "stretches C–O"}, {"frequency_cm-1": 1232, "symmetry": "Bu (⊥ b)", "relative_intensity": 0, "raman_active": false, "kinetic_energy": "H 76%, C 22%", "motion": "bends C₄H₄O₆ groups"}, {"frequency_cm-1": 1234, "symmetry": "Au (∥ b)", "relative_intensity": 0, "raman_active": false, "kinetic_energy": "H 77%, C 22%", "motion": "bends C₄H₄O₆ groups"}, {"frequency_cm-1": 1277, "symmetry": "Bu (⊥ b)", "relative_intensity": 8, "raman_active": false, "kinetic_energy": "H 87%", "motion": "bends C₄H₄O₆ groups"}, {"frequency_cm-1": 1289, "symmetry": "Au (∥ b)", "relative_intensity": 2, "raman_active": false, "kinetic_energy": "H 89%", "motion": "bends C₄H₄O₆ groups"}, {"frequency_cm-1": 1292, "symmetry": "Ag", "relative_intensity": null, "raman_active": true, "kinetic_energy": "H 76%, C 21%", "motion": "bends C₄H₄O₆ groups"}, {"frequency_cm-1": 1296, "symmetry": "Bg", "relative_intensity": null, "raman_active": true, "kinetic_energy": "H 76%, C 21%", "motion": "bends C₄H₄O₆ groups"}, {"frequency_cm-1": 1335, "symmetry": "Ag", "relative_intensity": null, "raman_active": true, "kinetic_energy": "H 81%, C 18%", "motion": "bends C₄H₄O₆ groups"}, {"frequency_cm-1": 1336, "symmetry": "Bg", "relative_intensity": null, "raman_active": true, "kinetic_energy": "H 81%, C 18%", "motion": "bends C₄H₄O₆ groups"}, {"frequency_cm-1": 1375, "symmetry": "Bu (⊥ b)", "relative_intensity": 29, "raman_active": false, "kinetic_energy": "C 44%, O 35%, H 21%", "motion": "stretches C–O"}, {"frequency_cm-1": 1395, "symmetry": "Ag", "relative_intensity": null, "raman_active": true, "kinetic_energy": "H 38%, C 33%, O 29%"}, {"frequency_cm-1": 1413, "symmetry": "Au (∥ b)", "relative_intensity": 0, "raman_active": false, "kinetic_energy": "C 59%, O 39%", "motion": "stretches C–O"}, {"frequency_cm-1": 1423, "symmetry": "Bg", "relative_intensity": null, "raman_active": true, "kinetic_energy": "H 45%, C 28%, O 27%"}, {"frequency_cm-1": 1451, "symmetry": "Au (∥ b)", "relative_intensity": 0, "raman_active": false, "kinetic_energy": "H 80%", "motion": "bends C₄H₄O₆ groups"}, {"frequency_cm-1": 1459, "symmetry": "Bu (⊥ b)", "relative_intensity": 0, "raman_active": false, "kinetic_energy": "H 59%, C 26%", "motion": "bends C₄H₄O₆ groups"}, {"frequency_cm-1": 1480, "symmetry": "Ag", "relative_intensity": null, "raman_active": true, "kinetic_energy": "C 42%, H 41%, O 17%"}, {"frequency_cm-1": 1480, "symmetry": "Bg", "relative_intensity": null, "raman_active": true, "kinetic_energy": "C 46%, H 33%, O 20%"}, {"frequency_cm-1": 1655, "symmetry": "Bu (⊥ b)", "relative_intensity": 9, "raman_active": false, "kinetic_energy": "C 67%, O 29%", "motion": "stretches C–O antisymmetrically"}, {"frequency_cm-1": 1655, "symmetry": "Au (∥ b)", "relative_intensity": 41, "raman_active": false, "kinetic_energy": "C 69%, O 29%", "motion": "stretches C–O antisymmetrically"}, {"frequency_cm-1": 1663, "symmetry": "Ag", "relative_intensity": null, "raman_active": true, "kinetic_energy": "C 68%, O 28%", "motion": "stretches C–O antisymmetrically"}, {"frequency_cm-1": 1667, "symmetry": "Bg", "relative_intensity": null, "raman_active": true, "kinetic_energy": "C 69%, O 29%", "motion": "stretches C–O antisymmetrically"}, {"frequency_cm-1": 3058, "symmetry": "Ag", "relative_intensity": null, "raman_active": true, "kinetic_energy": "H 92%", "motion": "stretches C–H"}, {"frequency_cm-1": 3058, "symmetry": "Bg", "relative_intensity": null, "raman_active": true, "kinetic_energy": "H 92%", "motion": "stretches C–H"}, {"frequency_cm-1": 3073, "symmetry": "Au (∥ b)", "relative_intensity": 0, "raman_active": false, "kinetic_energy": "H 92%", "motion": "stretches C–H"}, {"frequency_cm-1": 3074, "symmetry": "Bu (⊥ b)", "relative_intensity": 0, "raman_active": false, "kinetic_energy": "H 92%", "motion": "stretches C–H"}, {"frequency_cm-1": 3220, "symmetry": "Ag", "relative_intensity": null, "raman_active": true, "kinetic_energy": "H 93%", "motion": "stretches O–H"}, {"frequency_cm-1": 3220, "symmetry": "Bu (⊥ b)", "relative_intensity": 100, "raman_active": false, "kinetic_energy": "H 93%", "motion": "stretches O–H"}, {"frequency_cm-1": 3256, "symmetry": "Au (∥ b)", "relative_intensity": 1, "raman_active": false, "kinetic_energy": "H 93%", "motion": "stretches O–H"}, {"frequency_cm-1": 3256, "symmetry": "Bg", "relative_intensity": null, "raman_active": true, "kinetic_energy": "H 94%", "motion": "stretches O–H"}]}, "structure": {"cell": {"a": 6.774, "b": 9.36, "c": 9.437, "beta": 108.1}, "sites": [["Mg", "4e", 0, 0.1434, 0.25], ["H", "8f", 0.0956, 0.1609, 0.5556], ["H", "8f", 0.0722, 0.3534, 0.9248], ["C", "8f", 0.1538, 0.283, 0.0166], ["C", "8f", 0.2271, 0.3695, 0.1608], ["O", "8f", 0.0215, 0.1733, 0.0372], ["O", "8f", 0.2123, 0.0061, 0.8457], ["O", "8f", 0.2242, 0.3047, 0.2782]], "relaxed_in": "r²SCAN", "starting_structure": "a measured one from the Crystallography Open Database"}, "ground_state": {"method": "r²SCAN", "program": "dft", "energy_above_hull_meV_per_atom": 137, "magnetic_order": "none"}, "notes_on_the_results": {"notes": ["The Born charges, as means over directions and each element's atoms, are 2.25 for Mg, 0.36 for H, 1.00 for C and −1.29 for O. A line's dipole needn't follow from the mean Born charges, since their principal values run from −0.08 to 1.45 for H, from −0.17 to 2.78 for C and from −2.38 to −0.61 for O."]}, "run_times": {"this_property": ["r²SCAN DFPT Γ-point phonons, permittivity and Born charges with their ground state (30 atoms, 45 k-points, further k-points of its own for the field's response): 83 s on 16 vCPUs (Intel Xeon)."]}}